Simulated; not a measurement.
{"formula": "Hf2NiSi", "space_group": "P2_1/m", "property": "relaxed structure and formation energy", "method": {"name": "r²SCAN", "program": "dft", "known_error": "On alloys and other crystals with few anions or none in our tests, it missed measured formation enthalpies by 0.05 eV per atom and volumes by 1.5% on average. Its competing phases and elements may have used any of our builds. Put on one zero, their energies agreed within 0.13 meV per atom in nine of ten, but about one magnetic run in fifty ended in another state."}, "notes": ["A learned potential took the relaxation's first steps, and DFT finished it. No distortion of lower symmetry was looked for, except any that an order of spins or orbitals brings, so the crystal may be unstable against one.", "The values with spin–orbit coupling rest on a further run, with no atom moved. All the others leave it out.", "The hull is built from a list of measured and predicted phases of these elements, in the same method. Most of those were relaxed by a learned potential and then loosely by DFT, which in a few left the potential's cell as it was.", "In our tests the cohesive energies of 22 transition metals missed by 0.4 eV per atom on average, and a compound carries its elements' errors in proportion.", "The states at the Fermi level are averaged over about 0.1 eV.", "A label such as Hf1 counts that element's sites, in the structure's order.", "The formation energy is relative to hcp Hf, ferromagnetic fcc Ni and diamond Si.", "Our list of phases has no other structure of this formula, so none was compared."], "values": {"formation_energy_eV_per_atom": -0.711, "energy_above_hull_meV_per_atom": 52, "cohesive_energy_eV_per_atom": 6.22, "band_gap_eV": 0.0, "states_at_fermi_level_per_eV_per_atom": 0.62, "unenhanced_sommerfeld_coefficient_mJ_per_K2_per_mol_of_atoms": 1.47, "density_g_per_cm3": 10.95, "volume_Å3_per_atom": 16.83, "magnetic_order": "none", "formation_energy_with_spin_orbit_eV_per_atom": -0.714, "band_gap_with_spin_orbit_eV": 0.0, "states_at_fermi_level_with_spin_orbit_per_eV_per_atom": 0.63, "dimensions_of_bonding": 3, "is_polar": false, "nearest_neighbours_Å": {"Ni–Si": 2.34, "Hf–Ni": 2.64}, "neighbours": {"Hf1": "3 Ni (2 at 2.68 and 1 at 2.92 Å), 4 Si (2 at 2.74, 1 at 2.77 and 1 at 2.81 Å) and 9 Hf at 3.33 to 3.65 Å", "Hf2": "4 Ni (2 at 2.64, 1 at 2.74 and 1 at 2.90 Å), 3 Si (2 at 2.76 and 1 at 2.84 Å) and 9 Hf at 3.27 to 3.65 Å", "Ni": "2 Si at 2.34 Å (102° apart) and 7 Hf at 2.64 to 2.92 Å", "Si": "2 Ni at 2.34 Å (102° apart) and 7 Hf at 2.74 to 2.84 Å"}, "shortest_distances_of_other_pairs_Å": {"Ni–Ni": 3.63, "Si–Si": 3.63}, "lowest_mixture_of_other_formulas": [{"formula": "Hf2Si", "space_group": "I4/mcm", "share_of_atoms": 0.375, "formation_energy_eV_per_atom": -0.789, "structure_is_from": "the Materials Project"}, {"formula": "HfNiSi", "space_group": "Pnma", "share_of_atoms": 0.375, "formation_energy_eV_per_atom": -0.912, "structure_is_from": "the Materials Project"}, {"formula": "HfNi", "space_group": "Cmcm", "share_of_atoms": 0.25, "formation_energy_eV_per_atom": -0.5, "structure_is_from": "the Materials Project"}], "energy_above_that_mixture_meV_per_atom": 52}, "structure": {"cell": {"a": 5.275, "b": 3.63, "c": 7.472, "beta": 109.8}, "sites": [["Hf", "2e", 0.2051, 0.25, 0.4191], ["Hf", "2e", 0.726, 0.25, 0.9344], ["Ni", "2e", 0.1421, 0.25, 0.793], ["Si", "2e", 0.6388, 0.25, 0.2889]], "relaxed_in": "r²SCAN", "before_relaxation": {"source": "a calculated one from the Alexandria database", "space_group": "P2_1/m", "cell": {"a": 5.303, "b": 3.679, "c": 7.453, "beta": 110.26}, "sites": [["Hf", "2e", 0.2054, 0.25, 0.4188], ["Hf", "2e", 0.7272, 0.25, 0.9337], ["Ni", "2e", 0.1448, 0.25, 0.7934], ["Si", "2e", 0.6371, 0.25, 0.2894]]}}, "notes_on_the_results": {"notes": ["No lower state came from starting with parallel or opposed spins."]}, "run_times": {"relaxation_and_ground_state": ["The learned potential PET-OMat, first guess at the structure, which DFT may not use (8 atoms): 8 s on 4 vCPUs (AMD EPYC).", "r²SCAN single point, 9 runs (8 atoms): from 13 s (240 k-points, light settings) to 43 s (240 k-points, spin-polarised, light settings) on 4 vCPUs (AMD EPYC), summing to 3.3 min.", "r²SCAN single point, 5 runs: from 13 s (8 atoms, 630 k-points) to 29 s (16 atoms, 135 k-points, spin-polarised, light settings) on 16 vCPUs (AMD EPYC), summing to 1.7 min.", "r²SCAN relaxation (8 atoms, 270 k-points, 6 steps): 11 s on 16 vCPUs (AMD EPYC).", "r²SCAN single point with band energies (8 atoms, 324 k-points, bands at 465 k-points): 14 s on 16 vCPUs (AMD EPYC).", "r²SCAN single point with density of states (8 atoms, 144 k-points, 1,152-point k-mesh for the density of states): 13 s on 16 vCPUs (AMD EPYC).", "r²SCAN+SOC single point with density of states (8 atoms, 144 k-points, 1,152-point k-mesh for the density of states): 51 s on 16 vCPUs (AMD EPYC).", "Together these used 65 vCPU-minutes."]}}